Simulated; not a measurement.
{"formula": "Mg4Ag5Zn", "space_group": "P4/mmm", "property": "optical response and colour of a metal", "method": {"name": "r²SCAN", "program": "dft", "known_error": "In our tests on 21 metals, its reflectance near 633 nm missed the measured one by 4 percentage points in the median, but by 19 to 28 in copper, TiN and AuAl₂, and in an earlier test by 38 in VN."}, "notes": ["The spectrum is that of independent particles, without local fields or spin–orbit coupling. The free electrons' damping isn't calculated, but taken as 0.1 eV. The transitions between bands are smeared by 0.1 eV, and their lifetimes, which would smooth peaks and dips, are left out.", "A reflectance is a flat surface's at normal incidence, and the colour is that of its mirror reflection in daylight. They and ε are means over polarisations. The film is free-standing and has that mean ε, and the sunlight is AM1.5G. The sphere is far smaller than the wavelength, and a value for a range is a mean over photon energy. The dip is the lowest clear local minimum from 390 to 750 nm, and its place is only rough.", "r²SCAN puts the filled d bands of Ag too high, so any transitions from them begin too low, in a true metal by some tenths of an eV.", "The lowest plasmon is taken as the first energy at which ε₁ rises through zero with an ε₂ under 2, or under 5 if that zero is sharp. The strongest peak of energy loss can lie far higher. Over 8 eV ε₁ often grazes zero, so the plasmon can be many eV wide, and another zero could have counted. Its energy hasn't been tested against measurement."], "values": {"unscreened_plasma_energy_of_free_electrons_eV": 8.18, "least_unscreened_plasma_energy_over_polarisations_eV": 7.74, "polarisation_of_plasmon_and_onset": "none, as they are those of the mean ε", "lowest_plasmon_eV": 8.05, "interband_onset_eV": null, "reflectance_percent": {"450 nm": 77, "550 nm": 72, "633 nm": 62, "650 nm": 61}, "permittivity_at_633_nm": {"ε1": -7.7, "ε2": 17}, "dip_in_reflectance": {"wavelength_nm": 650, "reflectance_percent": 61}, "interband_ε2": {"0.5 eV": 41, "0.75 eV": 16, "1 eV": 6.6, "1.25 eV": 4.3, "1.5 eV": 5.3, "2 eV": 18, "3 eV": 5.2, "5 eV": 2.4}, "plasmonic_quality_−ε1/ε2_at_633_nm": 0.45, "colour_CIELAB": {"L*": 87, "a*": -3, "b*": -5, "C*": 6}, "sunlight_absorbed_by_an_opaque_piece_percent": 19, "daylight_through_a_10_nm_film_percent": 22, "width_of_hyperbolic_range_eV": 0.0, "absorption_of_a_small_sphere_in_water_um2_per_um3": {"400 to 700 nm": 14, "700 to 1350 nm": 2.7}, "mean_interband_ε2_from_800_to_2500_nm": 12}, "structure": {"cell": {"a": 3.276, "c": 16.281}, "sites": [["Mg", "2g", 0, 0, 0.1028], ["Mg", "2g", 0, 0, 0.3069], ["Ag", "1c", 0.5, 0.5, 0], ["Ag", "2h", 0.5, 0.5, 0.205], ["Ag", "2h", 0.5, 0.5, 0.4097], ["Zn", "1b", 0, 0, 0.5]], "relaxed_in": "r²SCAN", "starting_structure": "a calculated one from the Alexandria database"}, "ground_state": {"method": "r²SCAN", "program": "dft", "energy_above_hull_meV_per_atom": 5, "magnetic_order": "none"}, "notes_on_the_results": {"notes": ["The free electrons' plasma energy is 8.18 eV (8.4 across c and 7.7 along c). With the transitions between bands, the lowest plasmon lies at 8.05 eV, where the mean ε₁ rises through zero and ε₂, with the free electrons' part, is 1.4. By axis, the lowest plasmons are: none under 8 eV across c and 7.90 eV along c.", "Up to 8 eV, the mean ε₂ of the transitions between bands has a local peak of 19 at 2.1 eV. It is already over 1 at 0.3 eV, the lowest energy that is looked at, so no onset is given. A clear window, in which it stays under 1 just above the plasmon, is looked for only where the plasmon lies under 5 eV.", "Between 0.5 and 5 eV, a small sphere of it in water absorbs with its most prominent peak at 4.88 eV, where its cross-section for each volume is 189 μm² per μm³ and ε is −2.7 + 2.5i. The sphere's plasmon needs ε₁ near −3.5 and a small ε₂.", "From 7.90 eV to 8 eV, the highest that is looked at, ε₁ is negative for one polarisation and positive for another. But to count as hyperbolic it has to be larger in size than ε₂ in both, and no such range is 0.05 eV wide. Within that stretch it comes nearest at 7.99 eV, where ε is −0.05 + 1.4i across c and 0.04 + 1.5i along c."]}, "run_times": {"this_property": ["r²SCAN single point with independent-particle optics (10 atoms, 507 k-points, 128 bands, k·p interpolation between the k-points): 76 s on 4 vCPUs (AMD EPYC)."]}}